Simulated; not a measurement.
{"formula": "NbNiRuPt", "space_group": "Pmmm", "property": "electric field gradients and quadrupole couplings", "method": {"name": "r²SCAN", "program": "our DFT code", "known_error": "These runs use our DFT code's usual PAW data, as the ground state did."}, "notes": ["The gradients are for atoms at rest. Vzz is the tensor's principal value of largest size. A coupling is the size of eQVzz/h, for the isotope's tabulated quadrupole moment Q (Stone, IAEA, INDC(NDS)-0833, 2021).", "Spin–orbit coupling is left out, which can move the gradients at and beside Pt. In our tests it moved some heavy elements' by next to nothing, and Bi's in Bi₂Se₃ by over half.", "We haven't compared a gradient at Pt with measurement, so the known error doesn't cover it.", "The gradients are those of the magnetic state, whose order, uneven filling of the orbitals or slight distortion can give a site a gradient or an asymmetry that the structure's symmetry forbids. Where it makes a site's atoms differ, the largest is given. An NQR line leaves out the hyperfine field of that order, which would split it.", "The remaining notes are on the crystal's structure and ground state.", "r²SCAN can give a metal moments that are too large, or that the real one lacks, and can choose the wrong order."], "caution": "Some of these results are doubtful; see the notes after them.", "structure": {"cell": {"a": 3.716, "b": 3.769, "c": 4.028}, "sites": [["Nb", "1a", 0, 0, 0], ["Ni", "1g", 0, 0.5, 0.5], ["Ru", "1f", 0.5, 0.5, 0], ["Pt", "1d", 0.5, 0, 0.5]], "relaxed_in": "r²SCAN", "starting_structure": "a calculated one from the Alexandria database"}, "values": {"sites": {"Nb": {"Vzz_1e21_V_per_m2": 1.61, "asymmetry": 1.0, "isotope": "93Nb", "quadrupole_coupling_size_MHz": 12.5, "highest_NQR_line_MHz": 1.9}, "Ni": {"Vzz_1e21_V_per_m2": 2.16, "asymmetry": 0.89, "isotope": "61Ni", "quadrupole_coupling_size_MHz": 8.45, "highest_NQR_line_MHz": 4.75}, "Ru": {"Vzz_1e21_V_per_m2": -5.55, "asymmetry": 0.95, "isotope": "101Ru", "quadrupole_coupling_size_MHz": 61.7, "highest_NQR_line_MHz": 16.5}, "Pt": {"Vzz_1e21_V_per_m2": 12.7, "asymmetry": 0.47, "Vzz_axis": "along a"}}}, "ground_state": {"method": "r²SCAN", "program": "our DFT code", "energy_above_hull_meV_per_atom": 17, "magnetic_order": "ferromagnetic"}, "notes_on_the_results": {"notes": ["By Löwdin's projections in our DFT code, Pt's d orbitals hold 8.86 electrons, and dxy + dx²−y² − (dxz + dyz)/2 − dz² is −0.01, with z along the axis of Vzz. These counts move charge from anions to cations, so they compare only between sites with like neighbours, and to about 0.03 electron. A positive imbalance makes Vzz more positive, but uneven p orbitals, which aren't counted, often outweigh it.", "The gradient at Pt is what is left of large parts that cancel.", "The gradient at Ni is less sure than the known error says. In our repeats of gradients over 0.3 × 10²¹ V/m² that passed our other checks, our DFT code's and VASP's sizes differed by over a quarter at 17 of 48 sites of Ni, against 4% of the sites of most other elements.", "At Nb, Ni and Ru, a coarser mesh of k-points may change the gradient by up to a quarter, or by 0.04 × 10²¹ V/m² where it is small.", "Where the asymmetry is near 1, Vzz's sign and axis say little."]}, "run_times": {"this_property": ["Our DFT code, r²SCAN single point with electric field gradients (4 atoms, 17,556 k-points, spin-polarised): 97 s on 16 vCPUs (Intel Xeon).", "Our DFT code, r²SCAN single point with electric field gradients on a coarser k-mesh as a check (4 atoms, 6,600 k-points, spin-polarised): 60 s on 16 vCPUs (Intel Xeon).", "Our DFT code, r²SCAN single point (4 atoms, 4,050 k-points, spin-polarised): 40 s on 16 vCPUs (AMD EPYC).", "Together these used 53 vCPU-minutes."]}}